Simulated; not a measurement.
{"formula": "RhSeF", "space_group": "P3m1", "property": "spin–orbit splittings at the band edges", "method": {"name": "r²SCAN with spin–orbit coupling", "program": "dft", "known_error": "In our tests on 11 semiconductors with no atom heavier than tellurium, r²SCAN's split-off energies were typically 5% under the measured ones (in Carrier and Wei, arXiv:cond-mat/0403409), while its gaps are usually too narrow, and its spin splittings have had only one test against measurement (Sakano et al., arXiv:1205.3005)."}, "notes": ["The bands, and so the gap, were made self-consistent with spin–orbit coupling, with no atom moved."], "caution": "The crystal's structure or ground state is in some doubt; see the notes after the results.", "structure": {"cell": {"a": 3.394, "c": 4.834}, "sites": [["Rh", "1a", 0, 0, 0], ["Se", "1b", "1/3", "2/3", 0.2677], ["F", "1c", "2/3", "1/3", 0.7602]], "relaxed_in": "r²SCAN+rVV10", "starting_structure": "a calculated one from the Open Quantum Materials Database"}, "values": {"r²SCAN_gap_without_the_coupling_eV": 1.01, "r²SCAN_gap_with_the_coupling_eV": 0.97, "valence_top_at": "Γ", "conduction_bottom_at": "K", "valence_spin_splitting_meV": 0, "valence_spin_splitting_coefficient_α_eV_Å": "under 0.05", "conduction_spin_splitting_meV": 70}, "ground_state": {"method": "r²SCAN+rVV10", "program": "dft", "energy_above_hull_meV_per_atom": 0, "magnetic_order": "none"}, "notes_on_the_results": {"notes": ["Without the coupling, neither edge is a threefold level that lies clear of the other bands, so no split-off energy is given.", "Spins at the valence edge: the band's two branches lie within 1 meV of each other. Near Γ they have no splitting that is linear in k, or one with a coefficient under 0.05 eV Å.", "Spins at the conduction edge: the band's two branches lie 70 meV apart, with their spins along [0 0 1]. The edge is a valley away from the k-points at which time reversal makes them meet, so it has no linear coefficient.", "The remaining notes are on the crystal's structure and ground state.", "In our tests on compounds of Rh, Ir, Pd, Pt or Au with oxygen or a halogen, so narrow a gap in r²SCAN+rVV10 was typically 45 to 65% narrower than HSE06's, which may itself be too wide."]}, "run_times": {"this_property": ["r²SCAN single point, 2 runs (3 atoms): 4 s (240 k-points) and 7 s (972 k-points) on 4 vCPUs (AMD EPYC).", "r²SCAN single point with band energies, 2 runs (3 atoms, 240 k-points): 6 s (bands at 6 k-points) and 7 s (bands at 132 k-points) on 4 vCPUs (AMD EPYC).", "r²SCAN+SOC single point with band energies (3 atoms, 240 k-points, with a search for the band edges over many further k-points): 14 s on 4 vCPUs (AMD EPYC).", "Together these used 2.5 vCPU-minutes."]}}